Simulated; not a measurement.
{"series": "Ions by the loss of Br from MBr5, in the gas", "what_changes": "the central atom, M", "about": "These values are gathered from the members' own records, and the series may have further members that aren't given here. A pair of members is compared in the methods that have both. The methods disagree on it if two put it in opposite orders, each by more than any stated margin, and it's otherwise too close to tell if one is within that margin. Signs are counted likewise. A percentage is null where the mean size is within the margin. Agreement between methods doesn't show that they're right.", "quantities": [{"quantity": "the threshold at 0 K of dissociative attachment, with the electron on what is lost, in eV", "methods_and_checks": ["A threshold is the least energy that an electron has to bring for the parts at rest, with no barrier or resonance calculated, and a negative one means that the step gives out energy. Single points in PySCF, in a triple-zeta basis with diffuse functions (quadruple zeta for CCSD(T)), on ωB97X-D3(BJ) structures, with a shared spin–orbit shift and, unless the value is vertical, zero-point energy. A member may never have been made. Each ion has the lowest form that any start reached. Other isomers weren't searched for, and may lie lower. Thresholds of attachment aren't checked against measurements."], "members": [{"member": "e⁻ + NbBr5 → NbBr4 + Br⁻", "ωB97M-V": -1.35, "PBE0-D3(BJ)": -1.07, "r²SCAN-D4": -0.94, "B2GP-PLYP-D3(BJ)": -0.84, "CCSD(T)": -1.12}, {"member": "e⁻ + TaBr5 → TaBr4 + Br⁻", "ωB97M-V": -0.62, "PBE0-D3(BJ)": -0.38, "r²SCAN-D4": -0.33, "B2GP-PLYP-D3(BJ)": -0.2, "CCSD(T)": -0.48}, {"member": "e⁻ + MoBr5 → MoBr4 + Br⁻", "ωB97M-V": -2.27, "PBE0-D3(BJ)": -2.0, "r²SCAN-D4": -1.91, "B2GP-PLYP-D3(BJ)": -1.68, "CCSD(T)": -2.0}, {"member": "e⁻ + WBr5 → WBr4 + Br⁻", "ωB97M-V": -1.42, "PBE0-D3(BJ)": -1.17, "r²SCAN-D4": -1.14, "B2GP-PLYP-D3(BJ)": -0.96, "CCSD(T)": -1.26}, {"member": "e⁻ + ReBr5 → ReBr4 + Br⁻", "ωB97M-V": -1.41, "PBE0-D3(BJ)": -1.15, "r²SCAN-D4": -1.05, "B2GP-PLYP-D3(BJ)": -0.93, "CCSD(T)": -1.26}], "agreement": {"margin": 0.05, "all methods": {"on_each_member's_sign": {"agree": 5, "disagree": 0}, "on_each_pair's_order": {"agree": 9, "disagree": 0, "too_close_to_tell": 1}}, "PBE0-D3(BJ) against ωB97M-V": {"on_each_member's_sign": {"agree": 5, "disagree": 0}, "on_each_pair's_order": {"agree": 9, "disagree": 0, "too_close_to_tell": 1}, "mean_difference": 0.26, "mean_absolute_difference_as_percent_of_the_mean_size": 18.4, "mean_absolute_difference_in_changes_between_members_as_percent_of_their_mean_size": 3.0}, "r²SCAN-D4 against ωB97M-V": {"on_each_member's_sign": {"agree": 5, "disagree": 0}, "on_each_pair's_order": {"agree": 9, "disagree": 0, "too_close_to_tell": 1}, "mean_difference": 0.34, "mean_absolute_difference_as_percent_of_the_mean_size": 24.0, "mean_absolute_difference_in_changes_between_members_as_percent_of_their_mean_size": 9.8}, "B2GP-PLYP-D3(BJ) against ωB97M-V": {"on_each_member's_sign": {"agree": 5, "disagree": 0}, "on_each_pair's_order": {"agree": 9, "disagree": 0, "too_close_to_tell": 1}, "mean_difference": 0.492, "mean_absolute_difference_as_percent_of_the_mean_size": 34.8, "mean_absolute_difference_in_changes_between_members_as_percent_of_their_mean_size": 11.6}, "CCSD(T) against ωB97M-V": {"on_each_member's_sign": {"agree": 5, "disagree": 0}, "on_each_pair's_order": {"agree": 9, "disagree": 0, "too_close_to_tell": 1}, "mean_difference": 0.19, "mean_absolute_difference_as_percent_of_the_mean_size": 13.4, "mean_absolute_difference_in_changes_between_members_as_percent_of_their_mean_size": 10.1}}}, {"quantity": "the threshold at 0 K of dissociative ionisation, in eV", "methods_and_checks": ["A threshold is the least energy that an electron has to bring for the parts at rest, with no barrier or resonance calculated, and a negative one means that the step gives out energy. Single points in PySCF, in a triple-zeta basis with diffuse functions (quadruple zeta for CCSD(T)), on ωB97X-D3(BJ) structures, with a shared spin–orbit shift and, unless the value is vertical, zero-point energy. A member may never have been made. Each ion has the lowest form that any start reached. Other isomers weren't searched for, and may lie lower. The check that follows covers only the members that are marked as within it. On 16 measured thresholds of dissociative ionisation (of halomethanes, three hydrides and three carbonyls), ωB97M-V is off by a mean of 0.25 eV (2.1%), which passes the limit of 3% that was set beforehand, as do its trends."], "members": [{"member": "e⁻ + NbBr5 → NbBr4⁺ + Br + 2 e⁻", "ωB97M-V": 9.56, "PBE0-D3(BJ)": 9.66, "r²SCAN-D4": 9.68, "B2GP-PLYP-D3(BJ)": 9.62, "CCSD(T)": 9.57}, {"member": "e⁻ + TaBr5 → TaBr4⁺ + Br + 2 e⁻", "ωB97M-V": 9.68, "PBE0-D3(BJ)": 9.76, "r²SCAN-D4": 9.76, "B2GP-PLYP-D3(BJ)": 9.74, "CCSD(T)": 9.66}, {"member": "e⁻ + MoBr5 → MoBr4⁺ + Br + 2 e⁻", "ωB97M-V": 9.6, "PBE0-D3(BJ)": 9.67, "r²SCAN-D4": 9.65, "B2GP-PLYP-D3(BJ)": 9.65, "CCSD(T)": 9.64}, {"member": "e⁻ + WBr5 → WBr4⁺ + Br + 2 e⁻", "ωB97M-V": 9.81, "PBE0-D3(BJ)": 9.87, "r²SCAN-D4": 9.86, "B2GP-PLYP-D3(BJ)": 9.87, "CCSD(T)": 9.81}, {"member": "e⁻ + ReBr5 → ReBr4⁺ + Br + 2 e⁻", "ωB97M-V": 9.85, "PBE0-D3(BJ)": 9.88, "r²SCAN-D4": 9.82, "B2GP-PLYP-D3(BJ)": 9.88, "CCSD(T)": 9.86}], "agreement": {"margin": 0.05, "all methods": {"on_each_member's_sign": {"agree": 5, "disagree": 0}, "on_each_pair's_order": {"agree": 7, "disagree": 0, "too_close_to_tell": 3}}, "PBE0-D3(BJ) against ωB97M-V": {"on_each_member's_sign": {"agree": 5, "disagree": 0}, "on_each_pair's_order": {"agree": 8, "disagree": 0, "too_close_to_tell": 2}, "mean_difference": 0.068, "mean_absolute_difference_as_percent_of_the_mean_size": 0.7, "mean_absolute_difference_in_changes_between_members_as_percent_of_their_mean_size": 20.3}, "r²SCAN-D4 against ωB97M-V": {"on_each_member's_sign": {"agree": 5, "disagree": 0}, "on_each_pair's_order": {"agree": 8, "disagree": 0, "too_close_to_tell": 2}, "mean_difference": 0.054, "mean_absolute_difference_as_percent_of_the_mean_size": 0.7, "mean_absolute_difference_in_changes_between_members_as_percent_of_their_mean_size": 41.8}, "B2GP-PLYP-D3(BJ) against ωB97M-V": {"on_each_member's_sign": {"agree": 5, "disagree": 0}, "on_each_pair's_order": {"agree": 8, "disagree": 0, "too_close_to_tell": 2}, "mean_difference": 0.052, "mean_absolute_difference_as_percent_of_the_mean_size": 0.5, "mean_absolute_difference_in_changes_between_members_as_percent_of_their_mean_size": 8.9}, "CCSD(T) against ωB97M-V": {"on_each_member's_sign": {"agree": 5, "disagree": 0}, "on_each_pair's_order": {"agree": 7, "disagree": 0, "too_close_to_tell": 3}, "mean_difference": 0.008, "mean_absolute_difference_as_percent_of_the_mean_size": 0.2, "mean_absolute_difference_in_changes_between_members_as_percent_of_their_mean_size": 16.5}}}, {"quantity": "the threshold at 0 K of dissociative attachment, with the electron on what remains, in eV", "methods_and_checks": ["A threshold is the least energy that an electron has to bring for the parts at rest, with no barrier or resonance calculated, and a negative one means that the step gives out energy. Single points in PySCF, in a triple-zeta basis with diffuse functions (quadruple zeta for CCSD(T)), on ωB97X-D3(BJ) structures, with a shared spin–orbit shift and, unless the value is vertical, zero-point energy. A member may never have been made. Each ion has the lowest form that any start reached. Other isomers weren't searched for, and may lie lower. Thresholds of attachment aren't checked against measurements."], "members": [{"member": "e⁻ + NbBr5 → NbBr4⁻ + Br", "note": "ωB97M-V is 0.41 eV from CCSD(T) for this value, so the main value is unsure. CCSD(T) is unsure, since its triples move it by 0.83 eV for this value.", "ωB97M-V": -1.04, "PBE0-D3(BJ)": -0.54, "r²SCAN-D4": -0.22, "B2GP-PLYP-D3(BJ)": -0.22, "CCSD(T)": -0.63}, {"member": "e⁻ + TaBr5 → TaBr4⁻ + Br", "note": "CCSD(T) is unsure, since its triples move it by 0.61 eV for this value.", "ωB97M-V": 0.39, "PBE0-D3(BJ)": 0.82, "r²SCAN-D4": 1.02, "B2GP-PLYP-D3(BJ)": 1.07, "CCSD(T)": 0.67}, {"member": "e⁻ + MoBr5 → MoBr4⁻ + Br", "note": "ωB97M-V is 0.44 eV from CCSD(T) for this value, so the main value is unsure. CCSD(T) is unsure, since its triples move it by 0.91 eV for this value.", "ωB97M-V": -2.1, "PBE0-D3(BJ)": -1.54, "r²SCAN-D4": -1.2, "B2GP-PLYP-D3(BJ)": -1.11, "CCSD(T)": -1.66}, {"member": "e⁻ + WBr5 → WBr4⁻ + Br", "note": "CCSD(T) is unsure, since its triples move it by 0.66 eV for this value.", "ωB97M-V": -0.66, "PBE0-D3(BJ)": -0.18, "r²SCAN-D4": 0.1, "B2GP-PLYP-D3(BJ)": 0.1, "CCSD(T)": -0.4}, {"member": "e⁻ + ReBr5 → ReBr4⁻ + Br", "note": "CCSD(T) is unsure, since its triples move it by 0.73 eV for this value.", "ωB97M-V": -1.84, "PBE0-D3(BJ)": -1.3, "r²SCAN-D4": -0.95, "B2GP-PLYP-D3(BJ)": -1.01, "CCSD(T)": -1.61}], "agreement": {"margin": 0.05, "all methods": {"on_each_member's_sign": {"agree": 4, "disagree": 1}, "on_each_pair's_order": {"agree": 9, "disagree": 0, "too_close_to_tell": 1}}, "PBE0-D3(BJ) against ωB97M-V": {"on_each_member's_sign": {"agree": 5, "disagree": 0}, "on_each_pair's_order": {"agree": 10, "disagree": 0}, "mean_difference": 0.502, "mean_absolute_difference_as_percent_of_the_mean_size": 41.6, "mean_absolute_difference_in_changes_between_members_as_percent_of_their_mean_size": 5.2}, "r²SCAN-D4 against ωB97M-V": {"on_each_member's_sign": {"agree": 4, "disagree": 1}, "on_each_pair's_order": {"agree": 10, "disagree": 0}, "mean_difference": 0.8, "mean_absolute_difference_as_percent_of_the_mean_size": 66.3, "mean_absolute_difference_in_changes_between_members_as_percent_of_their_mean_size": 10.9}, "B2GP-PLYP-D3(BJ) against ωB97M-V": {"on_each_member's_sign": {"agree": 4, "disagree": 1}, "on_each_pair's_order": {"agree": 10, "disagree": 0}, "mean_difference": 0.816, "mean_absolute_difference_as_percent_of_the_mean_size": 67.7, "mean_absolute_difference_in_changes_between_members_as_percent_of_their_mean_size": 11.2}, "CCSD(T) against ωB97M-V": {"on_each_member's_sign": {"agree": 5, "disagree": 0}, "on_each_pair's_order": {"agree": 9, "disagree": 0, "too_close_to_tell": 1}, "mean_difference": 0.324, "mean_absolute_difference_as_percent_of_the_mean_size": 26.9, "mean_absolute_difference_in_changes_between_members_as_percent_of_their_mean_size": 9.3}}}]}